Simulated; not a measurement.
{"formula": "Be2GeSiN4", "space_group": "I-4", "property": "large polarons", "method": {"name": "r²SCAN, by Fröhlich's model and Feynman's solution of it, from the band masses, the Born charges and the vibrations at Γ", "program": "dft", "known_error": "In our tests on six simple semiconductors and halides, the electrons' coupling lay within 20% of the value that follows from measurements in five (listed by Devreese, arXiv:cond-mat/0004497) and was half of it in CuCl (whose measured phonon we took from memory), and holes, edges of d or f bands and compounds of Pb, Bi or Po weren't tested."}, "notes": ["Masses are in electron masses, at the polar phonons' energy from each band edge, and α is the Fröhlich coupling. The model leaves out short-range forces, which can trap a carrier whatever its α.", "Here k is in the reciprocal vectors of the cell that is given.", "The remaining notes are on the crystal's structure and ground state.", "The gap in r²SCAN is typically 20 to 30% too narrow, by our tests."], "structure": {"cell": {"a": 4.115, "c": 8.267}, "sites": [["Be", "2a", 0, 0, 0], ["Be", "2c", 0, 0.5, 0.25], ["Ge", "2b", 0, 0, 0.5], ["Si", "2d", 0, 0.5, 0.75], ["N", "8g", 0.2377, 0.2441, 0.8704]], "relaxed_in": "r²SCAN", "starting_structure": "a calculated one from the Open Quantum Materials Database"}, "values": {"electron_frohlich_coupling": 0.708, "electron_polaron_binding_meV": 83, "electron_polaron_mass_m_e": 0.45, "hole_frohlich_coupling": 1.35, "hole_polaron_binding_meV": 159, "hole_polaron_mass_m_e": null, "mean_longitudinal_polar_phonon_meV": 116}, "ground_state": {"method": "r²SCAN", "program": "dft", "energy_above_hull_meV_per_atom": 7, "magnetic_order": "none"}, "notes_on_the_results": {"notes": ["ε∞ is 4.60 and ε₀ is 8.72, and 1/ε∞ − 1/ε₀, as a mean over directions, is 0.103. The longitudinal polar modes that screen most lie between 95 and 126 meV.", "Electrons, at the zone-boundary point k = (0, 0, 1): the conductivity mass is 0.40, and α uses ⟨√m⟩² = 0.40, over 2 bands. Summed over the polar modes, α is 0.71, and with a mean phonon of 116 meV the length √(ħ/2mω) is 9.1 Å. The polaron is bound by 82.6 meV, and its mass is 0.45. Another valley at Γ, 0.11 eV further from the gap, is left out.", "Holes, at Γ: the conductivity mass is 1.1, and α uses ⟨√m⟩² = 1.4, over 2 bands. Summed over the polar modes, α is 1.35, and with a mean phonon of 116 meV the length √(ħ/2mω) is 4.8 Å. That is only a few atomic spacings, so the model's values are rough. The polaron is bound by 159 meV, and its mass is 1.4. By direction and band, the masses run from about 0.28 to 9.8 or more, so one mass stands for them only roughly. Many carriers would lie further from the edge than the band was followed, so the conductivity mass and the polaron's mass are rough. The band is no ellipsoid, and by a rough estimate its warping could change the polaron's mass by over a fifth. So the polaron's mass counts as no value.", "Each band within 0.12 eV of an edge is calculated out to 0.4 Å⁻¹ from it, and interpolated smoothly between the calculated directions. The conductivity mass is from the carriers' mean squared speed in those bands, by Boltzmann's weights. Their kT is set to two fifths of the phonons' energy, so that a parabolic band's current would be carried at that energy.", "For the coupling and the range of masses, a band is taken as a parabola in each direction, which understates α and the polaron's mass where it flattens further out. Where it doesn't reach the phonons' energy, the parabola is fitted where it comes nearest to that, and is rough. In the coupling, a split-off band counts by its Boltzmann factor at 300 K, or is left out if it's over 0.04 eV away and flat in some direction. A polaron's mass is the conductivity mass times the factor that Feynman's whole solution gives for the ellipsoid that best fits its band."]}, "run_times": {"this_property": ["r²SCAN DFPT Γ-point phonons, permittivity and Born charges with their ground state (8 atoms, 128 k-points, 256-point k-mesh for the field's response in a reduced basis): 48 s on 16 vCPUs (AMD EPYC).", "r²SCAN single point with band energies, 5 runs (8 atoms, 128 k-points): from 2 s (bands at 3 k-points) to 8 s (bands at 169 k-points) on 4 vCPUs, summing to 21 s.", "Together these used 14 vCPU-minutes."]}}